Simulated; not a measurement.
{"formula": "Li5PSe4F2", "space_group": "Amm2", "property": "relaxed structure and formation energy", "method": {"name": "r²SCAN", "program": "dft", "known_error": "On compounds other than oxides and halides in our tests, it missed measured formation enthalpies by 0.06 eV per atom and volumes by 1.6% on average. Its competing phases and elements may have used any of our builds. Put on one zero, their energies agreed within 0.13 meV per atom in nine of ten, but about one magnetic run in fifty ended in another state."}, "notes": ["A learned potential took the relaxation's first steps, and DFT finished it. No distortion of lower symmetry was looked for, except any that an order of spins or orbitals brings, so the crystal may be unstable against one.", "The hull is built from a list of measured and predicted phases of these elements, in the same method. Most of those were relaxed by a learned potential and then loosely by DFT, which in a few left the potential's cell as it was.", "A label such as Li1 counts that element's sites, in the structure's order.", "Our list of phases has no other structure of this formula, so none was compared.", "The gap in r²SCAN is typically 20 to 30% too narrow, by our tests."], "values": {"formation_energy_eV_per_atom": -1.595, "energy_above_hull_meV_per_atom": 70, "cohesive_energy_eV_per_atom": 3.52, "band_gap_eV": 1.62, "gap_is_direct": false, "least_direct_gap_eV": 1.86, "density_g_per_cm3": 3.15, "volume_Å3_per_atom": 18.42, "magnetic_order": "none", "dimensions_of_bonding": 3, "is_polar": true, "nearest_neighbours_Å": {"Li–F": 1.82, "P–Se": 2.2}, "neighbours": {"Li1": "2 F at 1.86 Å (113° apart) and 2 Se at 2.78 Å [LiF₂Se₂, with angles of 72, 113 and 117°]", "Li2": "1 F at 1.82 Å and 3 Se (1 at 2.62, 1 at 2.65 and 1 at 2.79 Å) [LiFSe₃, with angles of 78 to 158°]", "P": "4 Se (2 at 2.20 and 2 at 2.21 Å)", "Se1": "1 P at 2.20 Å and 3 Li (2 at 2.65 and 1 at 2.78 Å)", "Se2": "1 P at 2.21 Å and 4 Li (2 at 2.62 and 2 at 2.79 Å)", "F": "3 Li (2 at 1.82 and 1 at 1.86 Å)"}, "shortest_distances_of_other_pairs_Å": {"Li–Li": 3.11}, "lowest_mixture_of_other_formulas": [{"formula": "Li4P2Se6", "space_group": "P-3m1", "share_of_atoms": 0.5, "formation_energy_eV_per_atom": -0.86, "structure_is_by_analogy": true}, {"formula": "LiF", "space_group": "Fm-3m", "share_of_atoms": 0.333, "formation_energy_eV_per_atom": -3.171, "structure_is_from": "the Materials Project"}, {"formula": "Li2Se", "space_group": "Fm-3m", "share_of_atoms": 0.125, "formation_energy_eV_per_atom": -1.429, "structure_is_from": "the Materials Project"}, {"formula": "Se", "share_of_atoms": 0.042}], "energy_above_that_mixture_meV_per_atom": 70}, "structure": {"cell": {"a": 7.052, "b": 10.466, "c": 5.991}, "sites": [["Li", "2a", 0, 0, 0], ["Li", "8f", 0.2218, 0.1825, 0.3161], ["P", "2b", 0.5, 0, 0.8106], ["Se", "4c", 0.2313, 0, 0.6235], ["Se", "4e", 0.5, 0.1709, 0.0272], ["F", "4d", 0, 0.1483, 0.1713]], "relaxed_in": "r²SCAN", "before_relaxation": {"source": "a calculated one, made by putting other elements into a structure from the Materials Project or the Crystallography Open Database and relaxing it with the learned potential PET-OMat", "space_group": "Amm2", "cell": {"a": 7.082, "b": 10.724, "c": 5.948}, "sites": [["Li", "2a", 0, 0, 0], ["Li", "8f", 0.2233, 0.1805, 0.3167], ["P", "2b", 0.5, 0, 0.8094], ["Se", "4c", 0.2306, 0, 0.6195], ["Se", "4e", 0.5, 0.1704, 0.0269], ["F", "4d", 0, 0.1483, 0.1702]]}}, "notes_on_the_results": {"notes": ["Through its 2 Se and 2 F, Li1 shares corners with 8 Li (Li–F/Se–Li 115 to 123°) and 2 P. Through its 3 Se and 1 F, Li2 shares an edge with 1 Li, and corners with 8 Li (Li–F/Se–Li 75 to 143°) and 3 P. Through its 4 Se, P shares corners with 14 Li.", "The formation energy is relative to bcc Li, black P (measured enthalpies usually start from red P or else from white P, which lies higher), trigonal Se and F₂ molecules.", "No moments survive from a start with parallel spins.", "The band gap is indirect, from the zone-boundary point k = (0.5, 1, 0) to the zone-boundary point k = (0, 1, 0). The least direct gap lies at the zone-boundary point k = (0, 1, 0). Here k is in the reciprocal axes of the conventional cell."]}, "run_times": {"relaxation_and_ground_state": ["The learned potential PET-MAD, first guess at the structure, which DFT may not use (12 atoms): 22 s on 4 vCPUs (Intel Xeon).", "r²SCAN single point, 2 runs (12 atoms): 21 s (48 k-points, spin-polarised) and 31 s (180 k-points) on 4 vCPUs (Intel Xeon).", "r²SCAN relaxation (12 atoms, 48 k-points, 6 steps): 28 s on 4 vCPUs (Intel Xeon).", "r²SCAN single point with band energies, 3 runs (12 atoms, 48 k-points): from 12 s (bands at 8 k-points) to 36 s (bands at 68 k-points) on 4 vCPUs (Intel Xeon), summing to 68 s.", "Together these used 11 vCPU-minutes."]}}